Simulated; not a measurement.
{"material": "amorphous Si₇₃Y₂₇ oxynitride with 48% N", "family": "silicate glasses and oxynitrides", "design": {"base": "Si", "second": "Y", "second_percent": 27, "third": null, "third_percent": 0, "fourth": null, "fourth_percent": 0, "nitrogen": 48}, "nominal_atomic_percent": {"N": 28.83, "O": 31.23, "Si": 29.15, "Y": 10.78}, "method": "The learned potential PET-MAD-S 1.6 cooled 6 melts of about 99 atoms (starting temperature 3800 to 4300 K) at 84 to 95 K/ps, with its pressure corrected to DFT's, to 45% of their starting temperature, and then to 300 K in a few ps. r²SCAN+rVV10 then relaxed each glass's atoms and volume at 0 K. Springs kept the hot anions from pairing. So fast a quench leaves more disorder than a real glass has, and the composition may really crystallise or unmix. VASP then calculated the cells in r²SCAN+rVV10 at one k-point, without spin. A cell counts as relaxed if no force is over 0.15 eV/Å. A learned potential proposes how the ions follow a strain or a field, and directions in which it slides are pinned. That can leave one cell's modulus a fifth too high. The moduli are Voigt's averages, an upper bound. Neighbours are counted within 1.32 times the cation's usual distance to its three nearest anions, and their means are over the cations. The mean bond length averages each kind of bond's median. The formation energy is from the elements' crystals and molecules, whose runs had their own cutoff and k-meshes, with no correction. The electrons' responses are plain r²SCAN's. The spectrum is of independent electrons on a finer mesh, with the empty bands raised by HSE06's shift. Tauc's line is fitted where α is 30,000 to 200,000 per cm, and no gap is given where it ends well below the cells' lowest transitions. The index is at 633 nm, from ε∞ in a finite field, with that spectrum's dispersion.", "check_against_measurements": {"summary": "Against measurements on dense films and bulk glasses of oxides and oxynitrides, this method's mean error, and its root-mean-square error in a change, were: density 1% low and 5% (45 cases); Young's modulus 18% low and 21% (29 cases); index 1% high and 3% (34 cases); dielectric constant κ 3% low and 37% (76 cases); Tauc gap 13% low and 23% (31 cases, and 1 with no value). Over amorphous materials of all sorts, they were 1% high and 2% for 50 bond lengths, and 1% high and 13% for 53 coordination numbers. No formation energy or thermal conductivity was compared.", "properties": {"density": {"bar": "met", "least_change_taken_as_resolved": "12%"}, "Young's modulus": {"bar": "missed, with an error in a change of 21% (23% among films), against a bar of 11% and 64% for predicting no change", "least_change_taken_as_resolved": "26%"}, "refractive index": {"bar": "missed, with an error in a change of 4.1% among films, against a bar of 3.5% and 19% for predicting no change", "least_change_taken_as_resolved": "7%"}, "dielectric constant κ": {"bar": "missed, with an error in a change of 37% (45% among films), against a bar of 15% and 90% for predicting no change", "least_change_taken_as_resolved": "57%"}, "Tauc gap": {"bar": "missed, with an error in a change of 23%, against a bar of 9% and 39% for predicting no change", "least_change_taken_as_resolved": "26%"}, "mean bond length": {"bar": "missed, with an error in a change of 2.7% among films, against a bar of 2% and 22% for predicting no change", "least_change_taken_as_resolved": "4%"}, "mean coordination number": {"bar": "missed, with an error in a change of 13% (15% among films), against a bar of 10% and 69% for predicting no change", "least_change_taken_as_resolved": "17%"}}}, "density_g_per_cm3": {"mean": 3.608, "standard_error": 0.032, "cells": 6}, "youngs_modulus_gpa": {"mean": 147.568, "standard_error": 5.257, "cells": 6}, "refractive_index": {"mean": 1.919, "standard_error": 0.008, "cells": 4}, "static_dielectric_constant": {"mean": 10.529, "standard_error": 0.252, "cells": 4}, "tauc_gap_ev": {"mean": 4.661, "standard_error": 0.055, "cells": 4}, "mean_coordination": {"mean": 4.668, "standard_error": 0.039, "cells": 6}, "mean_bond_length_angstrom": {"mean": 1.947, "standard_error": 0.01, "cells": 6}, "formation_energy_ev_per_atom": {"mean": -2.256, "standard_error": 0.007, "cells": 6}, "reuss_lower_bound_on_youngs_modulus_gpa": 137.768, "neighbours": {"N": {"Si": {"number": 2.378, "median_distance_angstrom": 1.72}, "Y": {"number": 0.965, "median_distance_angstrom": 2.417}}, "O": {"Si": {"number": 1.559, "median_distance_angstrom": 1.655}, "Y": {"number": 1.323, "median_distance_angstrom": 2.352}}, "Si": {"N": {"number": 2.351, "median_distance_angstrom": 1.72}, "O": {"number": 1.667, "median_distance_angstrom": 1.655}}, "Y": {"N": {"number": 2.594, "median_distance_angstrom": 2.417}, "O": {"number": 3.844, "median_distance_angstrom": 2.352}}}, "spectrum": {"note": "Near and below the gap it includes the defect states that so fast a quench leaves.", "photon_energy_ev": [3.7, 4.2, 4.7, 5.2, 5.7, 6.2, 6.7, 7.2, 7.7], "epsilon_2": [0.0, 0.009, 0.052, 0.185, 0.501, 0.988, 1.742, 2.235, 2.763]}, "notes_on_the_results": {"remarks": ["HSE06's highest filled and lowest empty levels at Γ, which may be a defect's, lie 4.44, 3.68, 4.48, 3.97 eV apart in the cells. It puts the six levels on each side of the gap 0.95 eV further apart, on average, than r²SCAN does.", "Tauc's line is fitted to the cells' mean r²SCAN spectrum of independent electrons, raised by that much, where α is 30,000 to 200,000 cm⁻¹. α first reaches 10,000 cm⁻¹ at 4.95 eV and 100,000 cm⁻¹ at 6.00 eV.", "The cells' own indices are 1.928, 1.919, 1.895, 1.932, and those cells' mean density is 3.622 g/cm³."]}, "run_times": ["melt and quench on the learned potential PET-MAD-S 1.6 (with VASP's single points, to correct its pressure), 6 runs (98 to 100 atoms): 6,427 to 7,202 s each on 4 vCPUs (AMD EPYC).", "r²SCAN+rVV10 relaxation in VASP, 6 runs (98 to 100 atoms): 234 to 618 s each on 16 vCPUs (AMD EPYC, Intel Xeon).", "r²SCAN response to a field in VASP, 4 runs (98 to 100 atoms): 892 to 2,011 s each on 16 vCPUs (AMD EPYC).", "r²SCAN+rVV10 force constants in VASP, 4 runs (98 to 100 atoms): 367 to 812 s each on 16 vCPUs (AMD EPYC, Intel Xeon).", "r²SCAN+rVV10 elastic constants in VASP, 6 runs (98 to 100 atoms): 617 to 1,165 s each on 16 vCPUs (AMD EPYC, Intel Xeon).", "HSE06 levels in VASP, 4 runs (98 to 100 atoms): 120 to 214 s each on 16 vCPUs (AMD EPYC, Intel Xeon).", "r²SCAN optical spectrum in VASP, 4 runs (98 to 100 atoms): 397 to 592 s each on 16 vCPUs (AMD EPYC)."]}